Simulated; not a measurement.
{"formula": "La2Au12Si7", "space_group": "P-3", "property": "plasma frequency and Fermi velocity", "method": {"name": "r²SCAN", "program": "The DFT code and BoltzTraP2 26.3.1", "known_error": "In our tests on 28 metals, its plasma frequencies missed the measured ones by 13% in the median and were mostly too high, most of all in the magnets Fe and FeSn, at 1.7 and 2.6 times the measured."}, "notes": ["BoltzTraP2 interpolated the bands from 1816 irreducible k-points. The sums over the Fermi surface are at 300 K, without spin–orbit coupling. The plasma frequency is Drude's, unscreened. All electrons are taken to have one mean free path λ, which isn't calculated. Correlations that make electrons heavier are left out."], "values": {"plasma_frequency_eV": 3.29, "rms_fermi_velocity_1e5_m_per_s": 5.23, "resistivity_times_mean_free_path_1e-16_ohm_m2": 25.4, "lowest_plasma_frequency_eV": 2.89, "highest_plasma_frequency_eV": 3.96, "resistivity_times_mean_free_path_along_best_axis_1e-16_ohm_m2": 18.1, "resistivity_times_mean_free_path_along_worst_axis_1e-16_ohm_m2": 31.7}, "structure": {"cell": {"a": 10.043, "c": 4.448}, "sites": [["La", "2d", "1/3", "2/3", 0.2612], ["Au", "6g", 0.0683, 0.4538, 0.7459], ["Au", "6g", 0.1233, 0.2612, 0.2926], ["Si", "1a", 0, 0, 0], ["Si", "6g", 0.1096, 0.7153, 0.7835]], "relaxed_in": "r²SCAN", "starting_structure": "a calculated one from the Alexandria database"}, "ground_state": {"method": "r²SCAN", "program": "dft", "energy_above_hull_meV_per_atom": 71, "magnetic_order": "none"}, "notes_on_the_results": {"notes": ["The plasma frequency is 2.89 eV in the ab plane and 3.96 along c, with a root mean square of 3.29. On their own k-mesh, these sums have 0.28 states per eV and atom at the Fermi level.", "The resistivity times λ is 31.7 × 10⁻¹⁶ Ω m² in the ab plane and 18.1 along c, with a harmonic mean of 25.4."]}, "run_times": {"this_property": ["r²SCAN single point with band energies, 12 runs (21 atoms, 144 k-points): from 31 s (bands at 50 k-points) to 2.6 min (bands at 320 k-points) on 16 vCPUs, summing to 18 min.", "BoltzTraP2, band interpolation and Boltzmann transport, 5 runs (21 atoms): from 2 s (9 bands, 50 irreducible k-points) to 15 s (10 bands, 1,816 irreducible k-points) on 4 vCPUs (Intel Xeon), summing to 31 s.", "Together these used 5.0 vCPU-hours."]}}